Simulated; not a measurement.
{"formula": "KNaGa2Br8", "space_group": "R-3", "property": "orbital make-up of the electronic states", "method": {"name": "r²SCAN+rVV10, with Löwdin's projections of the states", "program": "our DFT code", "known_error": "In our tests on 61 crystals, our DFT code and VASP agreed within 0.05 eV on a centre and 1 point on a share nine times in ten, but another choice of orbitals often changes a share by 10 to 60% of itself, and typically moves a centre by 0.1 eV, or by 0.3 for an early metal's d and 0.7 for a metal's p."}, "notes": ["Our DFT code projects the states on free atoms' orbitals, made orthogonal by Löwdin's method, and our own script averages over energy, so counts and shares are approximate.", "A shell's centre is the mean energy of the middle 80% of its filled states, over all its element's atoms, and its marks are the means around their 10% and 90% points. Its count includes its share of the bonds, so a formally empty shell has one too.", "Energies are from the valence-band top, and states are counted down to −17 eV. A shell may have gaps between its marks, so its centre is a mean and needn't be a level. Weight in a distant band can pull a mark far out, and the centre too.", "The shares of the highest filled and the lowest empty state are means over any states that are degenerate with them. Those within 0.3 eV can differ, since a flatter band nearby can outweigh that state.", "The rest of the states lies in shells that aren't named, such as most elements' outer s, or in no orbital, as between the atoms. At the lowest empty state it is so large that the named shells are a poor description. Most metals' empty p shells aren't projected on, so their neighbours' counts and shares take in part of that weight.", "These states are calculated without spin–orbit coupling, which would split Br 4p.", "The remaining notes are on the crystal's structure and ground state.", "The gap of a halide in r²SCAN+rVV10 is typically 25 to 35% too narrow, by our tests."], "structure": {"cell": {"a": 6.733, "c": 28.533}, "sites": [["K", "3a", 0, 0, 0], ["Na", "3b", 0, 0, 0.5], ["Ga", "6c", 0, 0, 0.2527], ["Br", "6c", 0, 0, 0.3342], ["Br", "18f", 0.0103, 0.3615, 0.5605]], "relaxed_in": "r²SCAN+rVV10", "starting_structure": "a calculated one from the Alexandria database"}, "values": {"filled_shells": {"K 3p": {"electrons_per_atom": 6.0, "centre_eV": -12.27, "lower_mark_eV": -12.3, "upper_mark_eV": -12.3}, "Ga 4s": {"electrons_per_atom": 0.9, "centre_eV": -6.89, "lower_mark_eV": -14.1, "upper_mark_eV": -5.2}, "Ga 4p": {"electrons_per_atom": 1.6, "centre_eV": null, "lower_mark_eV": null, "upper_mark_eV": -1.8}, "Br 4p": {"electrons_per_atom": 5.4, "centre_eV": -1.25, "lower_mark_eV": -3.2, "upper_mark_eV": -0.2}}, "shares_within_0.3_eV_of_the_valence_band_top_percent": {"Br 4p": 99, "the rest": 1}, "shares_within_0.3_eV_of_the_conduction_band_bottom_percent": {"Ga 4s": 35, "Br 4p": 31, "Ga 4p": 1, "the rest": 33}, "shares_of_the_highest_filled_state_percent": {"Br 4p": 99, "the rest": 1}, "shares_of_the_lowest_empty_state_percent": {"Ga 4s": 31, "Br 4p": 26, "Ga 4p": 1, "the rest": 42}}, "ground_state": {"method": "r²SCAN+rVV10", "program": "our DFT code", "energy_above_hull_meV_per_atom": 7, "magnetic_order": "none"}, "notes_on_the_results": {"notes": ["Part of Ga 4p lies far down, among the s bands, which pull its lower mark down to −13.9 eV, and can pull its centre too, which comes out at −5.86 eV, so neither is given as a value.", "The highest energy at which K 3p holds most of the states is −12.25 eV, and the next band begins 6.90 eV above that."]}, "run_times": {"this_property": ["Our DFT code, r²SCAN+rVV10 single point with density of states (12 atoms, 5×5×5 k-mesh, 10×10×10 k-mesh for the density of states): 23 s on 16 vCPUs (Intel Xeon)."]}}